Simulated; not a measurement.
{"material": "Al(111) on PtCoO₂(01−12) (delafossite structure)", "family": "metal films on ceramics with which they would react", "design": {"metal": "Al(111)", "substrate": "PtCoO2(01-12)"}, "interface": "Al(111) on PtCoO₂(01−12) (delafossite structure)", "metal_structure": "fcc", "model": "A clean film on a clean face, at 0 K. It is strained to a common cell with at least six of its atoms to a layer, and never to a smaller one or a multiple of that, even where the two lattices match, so it usually meets the face at many different sites. The work of adhesion is the work to part them, or twice the metal's surface energy if that is less. The contact angle follows from it by the Young–Dupré equation.", "method": "r²SCAN+rVV10 with PAW at 450 eV, in the DFT code. The learned potential PET-MAD searched for the face's reconstruction and the film's placing, and DFT relaxed the lowest that it found, with the ceramic's lower half held and the film's outer layers rigid. There is no dipole correction. Each material's crystal and surface energy, and an insulator's band edges, were calculated once beforehand, and aren't among this design's timed runs.", "check_against_measurements": {"summary": "This method failed its check. On 45 pairs that would react, changes in the work of adhesion were 1.3 J/m² from those of liquid drops, mostly read at second hand, where 0.45 was allowed and predicting none gives 0.94. Under half of the large changes had the right sign. The drops' works were divided by 0.78, for temperature. A real drop lies on the products of its reaction, while this film lies on the unreacted crystal. The angle was not scored, and the height and any barrier are unchecked.", "properties": {}}, "known_limit": "There is no Hubbard U, and no spin unless the metal is a magnet, so the oxide's metal ions at the cut face may be poorly described.", "work_of_adhesion_J_per_m2": 2.06, "work_to_part_J_per_m2": 2.7, "work_to_part_before_sides_relax_J_per_m2": 3.27, "work_to_part_by_PET_MAD_J_per_m2": 2.28, "given_back_as_sides_relax_J_per_m2": {"film": 0.14, "ceramic": 0.42}, "contact_angle_degrees": 0, "metal_surface_energy_J_per_m2": 1.03, "ceramic_surface_energy_mean_of_both_faces_J_per_m2": 1.89, "first_layer_above_highest_ceramic_atom_angstrom": 1.58, "first_layer_to_nearest_ceramic_atom": {"Al–O": {"least_angstrom": 1.82, "mean_angstrom": 2.43, "film_atoms": 15, "film_atoms_near_the_least": 6, "near_means_within_angstrom": 0.35}, "Al–Co": {"least_angstrom": 2.42, "mean_angstrom": 2.9, "film_atoms": 15, "film_atoms_near_the_least": 8, "near_means_within_angstrom": 0.35}, "Al–Pt": {"least_angstrom": 2.47, "mean_angstrom": 2.94, "film_atoms": 15, "film_atoms_near_the_least": 8, "near_means_within_angstrom": 0.35}}, "in_the_top_angstrom_of_a_cell_of_the_bare_face": "1 O, 1 Co and 1 Pt", "area_angstrom2": 103.6, "film_principal_strains": [0.0501, -0.046], "angle_as_laid_between_film_shortest_in_plane_bond_and_face_shortest_repeat_degrees": 17.3, "k_mesh": [3, 2, 1], "crystals": ["PtCoO₂ is indexed in R-3m, with a = 2.811 Å, c = 17.763 Å, as DFT relaxed it. It started from the Materials Project's entry mp-19210, which PET-MAD relaxed first."], "structure_relaxed_by_PET_MAD": {"cell_angstrom": [[5.623, 6.14, 0.0], [-11.245, 6.14, 0.0], [0.0, 0.0, 27.775]], "elements": ["O", "O", "O", "O", "O", "O", "Co", "Co", "Co", "Co", "Co", "Co", "Pt", "Pt", "Pt", "Pt", "Pt", "Pt", "O", "O", "O", "O", "O", "O", "O", "O", "O", "O", "O", "O", "Co", "Co", "Co", "Co", "Co", "Co", "Pt", "Pt", "Pt", "Pt", "Pt", "Pt", "O", "O", "O", "O", "O", "O", "O", "O", "O", "O", "O", "O", "Co", "Co", "Co", "Co", "Co", "Co", "Pt", "Pt", "Pt", "Pt", "Pt", "Pt", "O", "O", "O", "O", "O", "O", "O", "O", "O", "O", "O", "O", "Co", "Co", "Co", "Co", "Co", "Co", "Pt", "Pt", "Pt", "Pt", "Pt", "Pt", "O", "O", "O", "O", "O", "O", "Al", "Al", "Al", "Al", "Al", "Al", "Al", "Al", "Al", "Al", "Al", "Al", "Al", "Al", "Al", "Al", "Al", "Al", "Al", "Al", "Al", "Al", "Al", "Al", "Al", "Al", "Al", "Al", "Al", "Al", "Al", "Al", "Al", "Al", "Al", "Al", "Al", "Al", "Al", "Al", "Al", "Al", "Al", "Al", "Al", "Al", "Al", "Al", "Al", "Al", "Al", "Al", "Al", "Al", "Al", "Al", "Al", "Al", "Al", "Al"], "positions_angstrom": [[2.811, 3.188, 5.5], [-5.624, 9.327, 5.5], [-2.812, 9.327, 5.5], [-0.001, 3.188, 5.5], [-5.624, 3.188, 5.5], [-2.812, 3.188, 5.5], [-7.029, 10.397, 6.016], [-4.218, 10.397, 6.016], [-7.029, 4.258, 6.016], [1.405, 4.258, 6.016], [-4.218, 4.258, 6.016], [-1.407, 4.258, 6.016], [-8.435, 7.451, 6.072], [-5.624, 7.451, 6.072], [-2.812, 7.451, 6.072], [-0.001, 1.312, 6.072], [-0.001, 7.451, 6.072], [2.811, 7.451, 6.072], [2.811, 5.479, 6.495], [-5.623, 11.619, 6.495], [-8.435, 5.479, 6.495], [-0.001, 5.479, 6.495], [-5.623, 5.479, 6.495], [-2.812, 5.479, 6.495], [-7.028, 9.992, 7.828], [-4.217, 9.992, 7.828], [-7.028, 3.852, 7.828], [1.406, 3.852, 7.828], [-4.217, 3.852, 7.828], [-1.406, 3.852, 7.828], [2.811, 5.004, 8.325], [-5.623, 11.143, 8.325], [-8.434, 5.004, 8.325], [0.0, 5.004, 8.325], [-5.623, 5.004, 8.325], [-2.811, 5.004, 8.325], [-7.028, 8.072, 8.358], [-4.217, 8.072, 8.358], [-1.405, 8.072, 8.358], [1.406, 1.933, 8.358], [1.406, 8.072, 8.358], [-1.405, 1.933, 8.358], [-7.028, 6.148, 8.867], [-4.217, 6.148, 8.867], [-1.406, 6.148, 8.867], [-9.84, 6.148, 8.867], [1.406, 6.148, 8.867], [4.217, 6.148, 8.867], [2.819, 4.497, 10.158], [-5.622, 10.639, 10.161], [-2.813, 10.649, 10.167], [0.005, 4.505, 10.156], [-5.624, 4.511, 10.167], [-2.813, 4.509, 10.16], [4.224, 5.639, 10.699], [-9.847, 5.647, 10.7], [-7.029, 5.651, 10.716], [1.416, 5.645, 10.687], [-4.224, 5.654, 10.708], [-1.403, 5.658, 10.68], [-8.433, 8.7, 10.677], [-5.632, 8.7, 10.688], [-2.82, 8.712, 10.677], [0.001, 2.564, 10.665], [0.01, 8.712, 10.67], [-2.805, 2.566, 10.662], [-8.44, 6.788, 11.235], [-5.629, 6.793, 11.246], [-2.814, 6.799, 11.215], [-0.004, 0.654, 11.225], [0.013, 6.795, 11.206], [2.822, 6.789, 11.217], [4.232, 5.097, 12.541], [-4.257, 11.26, 12.544], [-7.027, 5.127, 12.574], [1.442, 5.118, 12.509], [-4.224, 5.133, 12.555], [-1.386, 5.148, 12.487], [-8.48, 6.212, 13.141], [-5.619, 6.238, 13.189], [-2.781, 6.223, 13.115], [-0.026, 0.092, 13.167], [0.039, 6.214, 13.102], [2.845, 6.218, 13.112], [-7.061, 9.306, 13.116], [-4.228, 9.336, 13.126], [-1.384, 9.32, 13.05], [1.384, 3.203, 13.055], [-4.2, 3.184, 13.069], [-1.415, 3.239, 13.032], [-7.082, 7.346, 13.748], [-4.148, 7.372, 13.728], [-1.362, 7.372, 13.632], [-9.887, 7.406, 13.662], [1.442, 7.341, 13.68], [-1.439, 1.289, 13.678], [-1.754, 2.109, 15.335], [-0.014, 4.267, 15.016], [-2.731, 4.624, 15.01], [-5.19, 5.696, 15.535], [-7.654, 6.773, 15.421], [0.946, 1.508, 15.43], [1.68, 6.438, 15.317], [-1.047, 6.92, 15.375], [-3.57, 8.057, 15.348], [-6.008, 9.142, 15.392], [2.635, 3.74, 15.193], [-4.754, 2.957, 15.461], [-7.248, 3.901, 15.396], [-4.097, 11.036, 15.131], [4.515, 5.62, 15.387], [-0.779, 1.051, 17.669], [1.038, 3.164, 17.622], [-1.566, 3.908, 17.539], [-4.156, 4.604, 17.715], [-6.792, 5.512, 17.736], [-9.391, 6.362, 17.664], [2.918, 5.153, 17.675], [0.271, 5.933, 17.685], [-2.414, 6.727, 17.648], [-5.008, 7.612, 17.591], [-7.603, 8.483, 17.605], [-3.433, 1.826, 17.609], [-0.519, 8.758, 17.715], [-3.113, 9.665, 17.653], [-5.682, 10.517, 17.705], [0.255, -0.212, 19.972], [2.13, 1.834, 19.972], [-0.494, 2.653, 19.972], [-3.118, 3.472, 19.972], [-5.742, 4.29, 19.972], [-8.366, 5.109, 19.972], [4.004, 3.881, 19.972], [1.38, 4.7, 19.972], [-1.244, 5.518, 19.972], [-3.868, 6.337, 19.972], [-6.492, 7.155, 19.972], [3.254, 6.746, 19.972], [0.63, 7.565, 19.972], [-1.994, 8.383, 19.972], [-4.618, 9.202, 19.972], [-1.994, 2.244, 22.275], [-0.12, 4.29, 22.275], [-2.743, 5.109, 22.275], [-5.367, 5.928, 22.275], [-7.991, 6.746, 22.275], [0.63, 1.425, 22.275], [1.755, 6.337, 22.275], [-0.869, 7.155, 22.275], [-3.493, 7.974, 22.275], [-6.117, 8.793, 22.275], [2.504, 3.472, 22.275], [-4.618, 3.062, 22.275], [-7.242, 3.881, 22.275], [-4.243, 10.839, 22.275], [4.379, 5.518, 22.275]]}, "structure_relaxed_by_DFT": {"cell_angstrom": [[5.623, 6.14, 0.0], [-11.245, 6.14, 0.0], [0.0, 0.0, 27.775]], "elements": ["O", "O", "O", "O", "O", "O", "Co", "Co", "Co", "Co", "Co", "Co", "Pt", "Pt", "Pt", "Pt", "Pt", "Pt", "O", "O", "O", "O", "O", "O", "O", "O", "O", "O", "O", "O", "Co", "Co", "Co", "Co", "Co", "Co", "Pt", "Pt", "Pt", "Pt", "Pt", "Pt", "O", "O", "O", "O", "O", "O", "O", "O", "O", "O", "O", "O", "Co", "Co", "Co", "Co", "Co", "Co", "Pt", "Pt", "Pt", "Pt", "Pt", "Pt", "O", "O", "O", "O", "O", "O", "O", "O", "O", "O", "O", "O", "Co", "Co", "Co", "Co", "Co", "Co", "Pt", "Pt", "Pt", "Pt", "Pt", "Pt", "O", "O", "O", "O", "O", "O", "Al", "Al", "Al", "Al", "Al", "Al", "Al", "Al", "Al", "Al", "Al", "Al", "Al", "Al", "Al", "Al", "Al", "Al", "Al", "Al", "Al", "Al", "Al", "Al", "Al", "Al", "Al", "Al", "Al", "Al", "Al", "Al", "Al", "Al", "Al", "Al", "Al", "Al", "Al", "Al", "Al", "Al", "Al", "Al", "Al", "Al", "Al", "Al", "Al", "Al", "Al", "Al", "Al", "Al", "Al", "Al", "Al", "Al", "Al", "Al"], "positions_angstrom": [[2.811, 3.188, 5.5], [-5.624, 9.327, 5.5], [-2.812, 9.327, 5.5], [-0.001, 3.188, 5.5], [-5.624, 3.188, 5.5], [-2.812, 3.188, 5.5], [-7.029, 10.397, 6.016], [-4.218, 10.397, 6.016], [-7.029, 4.258, 6.016], [1.405, 4.258, 6.016], [-4.218, 4.258, 6.016], [-1.407, 4.258, 6.016], [-8.435, 7.451, 6.072], [-5.624, 7.451, 6.072], [-2.812, 7.451, 6.072], [-0.001, 1.312, 6.072], [-0.001, 7.451, 6.072], [2.811, 7.451, 6.072], [2.811, 5.479, 6.495], [-5.623, 11.619, 6.495], [-8.435, 5.479, 6.495], [-0.001, 5.479, 6.495], [-5.623, 5.479, 6.495], [-2.812, 5.479, 6.495], [-7.028, 9.992, 7.828], [-4.217, 9.992, 7.828], [-7.028, 3.852, 7.828], [1.406, 3.852, 7.828], [-4.217, 3.852, 7.828], [-1.406, 3.852, 7.828], [2.811, 5.004, 8.325], [-5.623, 11.143, 8.325], [-8.434, 5.004, 8.325], [0.0, 5.004, 8.325], [-5.623, 5.004, 8.325], [-2.811, 5.004, 8.325], [-7.028, 8.072, 8.358], [-4.217, 8.072, 8.358], [-1.405, 8.072, 8.358], [1.406, 1.933, 8.358], [1.406, 8.072, 8.358], [-1.405, 1.933, 8.358], [-7.028, 6.148, 8.867], [-4.217, 6.148, 8.867], [-1.406, 6.148, 8.867], [-9.84, 6.148, 8.867], [1.406, 6.148, 8.867], [4.217, 6.148, 8.867], [2.817, 4.494, 10.158], [-5.625, 10.637, 10.162], [-2.817, 10.645, 10.169], [0.003, 4.502, 10.156], [-5.626, 4.506, 10.169], [-2.814, 4.505, 10.162], [4.221, 5.643, 10.697], [-9.85, 5.651, 10.699], [-7.032, 5.652, 10.716], [1.415, 5.65, 10.683], [-4.225, 5.654, 10.707], [-1.405, 5.659, 10.68], [-8.436, 8.693, 10.669], [-5.631, 8.695, 10.678], [-2.822, 8.707, 10.676], [-0.003, 2.559, 10.66], [0.008, 8.705, 10.669], [-2.804, 2.561, 10.66], [-8.443, 6.79, 11.23], [-5.629, 6.794, 11.235], [-2.815, 6.799, 11.212], [-0.01, 0.655, 11.222], [0.012, 6.795, 11.203], [2.82, 6.792, 11.209], [4.231, 5.098, 12.525], [-4.264, 11.26, 12.527], [-7.038, 5.124, 12.555], [1.436, 5.117, 12.482], [-4.228, 5.127, 12.539], [-1.395, 5.138, 12.472], [-8.486, 6.193, 13.161], [-5.629, 6.218, 13.213], [-2.786, 6.197, 13.141], [-0.026, 0.079, 13.18], [0.029, 6.185, 13.117], [2.837, 6.194, 13.136], [-7.066, 9.3, 13.077], [-4.227, 9.326, 13.082], [-1.383, 9.316, 13.038], [1.384, 3.2, 13.013], [-4.204, 3.178, 13.043], [-1.413, 3.224, 13.01], [-7.089, 7.347, 13.738], [-4.156, 7.377, 13.73], [-1.36, 7.361, 13.639], [-9.891, 7.412, 13.667], [1.433, 7.336, 13.681], [-1.444, 1.286, 13.699], [-1.776, 2.152, 15.338], [0.007, 4.269, 15.031], [-2.706, 4.674, 15.058], [-5.173, 5.694, 15.529], [-7.62, 6.734, 15.403], [0.975, 1.51, 15.433], [1.695, 6.42, 15.327], [-1.049, 6.923, 15.374], [-3.563, 8.061, 15.33], [-6.028, 9.161, 15.352], [2.657, 3.814, 15.134], [-4.695, 2.961, 15.453], [-7.202, 3.865, 15.408], [-4.057, 10.992, 15.139], [4.58, 5.65, 15.404], [-0.774, 1.069, 17.657], [1.04, 3.162, 17.617], [-1.558, 3.91, 17.546], [-4.154, 4.605, 17.697], [-6.795, 5.5, 17.718], [-9.4, 6.346, 17.649], [2.93, 5.156, 17.638], [0.273, 5.939, 17.665], [-2.416, 6.726, 17.654], [-5.018, 7.611, 17.573], [-7.623, 8.469, 17.566], [-3.426, 1.828, 17.614], [-0.492, 8.739, 17.695], [-3.094, 9.635, 17.648], [-5.669, 10.49, 17.678], [0.262, -0.221, 19.956], [2.136, 1.826, 19.956], [-0.488, 2.644, 19.956], [-3.112, 3.463, 19.956], [-5.736, 4.282, 19.956], [-8.36, 5.1, 19.956], [4.011, 3.872, 19.956], [1.386, 4.691, 19.956], [-1.237, 5.51, 19.956], [-3.861, 6.328, 19.956], [-6.485, 7.147, 19.956], [3.261, 6.737, 19.956], [0.637, 7.556, 19.956], [-1.987, 8.375, 19.956], [-4.611, 9.193, 19.956], [-1.987, 2.235, 22.26], [-0.113, 4.282, 22.26], [-2.737, 5.1, 22.26], [-5.361, 5.919, 22.26], [-7.985, 6.737, 22.26], [0.637, 1.416, 22.26], [1.761, 6.328, 22.26], [-0.863, 7.147, 22.26], [-3.486, 7.965, 22.26], [-6.11, 8.784, 22.26], [2.511, 3.463, 22.26], [-4.611, 3.054, 22.26], [-7.235, 3.872, 22.26], [-4.236, 10.83, 22.26], [4.385, 5.51, 22.26]]}, "work_of_adhesion_is_capped": "The calculated work to part is larger than the metal's own work of cohesion, so the work of adhesion is the latter. The work to part is the interface's, and a margin of under about 0.1 J/m² doesn't settle which would break first.", "notes_on_the_results": {"warnings": ["By PET-MAD's energies of known phases, these two would react, by 1.36 eV an atom. This is their contact before any new phase has grown."]}, "run_times": ["search of a film's placings with PET-MAD (156 atoms): 114 s on 16 vCPUs (AMD EPYC).", "r²SCAN+rVV10 relaxation of a slab, 5 runs (60 to 156 atoms): 42 to 804 s each on 16 vCPUs (AMD EPYC, Intel Xeon)."]}